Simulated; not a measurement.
{"formula": "TiVMn2", "space_group": "P4/mmm", "property": "relaxed structure and formation energy", "method": {"name": "r²SCAN", "program": "dft", "known_error": "On magnetic metals in our tests, it missed measured formation enthalpies by 0.08 eV per atom and volumes by 2% on average. Its competing phases and elements may have used any of our builds. Put on one zero, their energies agreed within 0.13 meV per atom in nine of ten, but about one magnetic run in fifty ended in another state."}, "notes": ["A learned potential took the relaxation's first steps, and DFT finished it. No distortion of lower symmetry was looked for, except any that an order of spins or orbitals brings, so the crystal may be unstable against one.", "The hull is built from a list of measured and predicted phases of these elements, in the same method. Most of those were relaxed by a learned potential and then loosely by DFT, which in a few left the potential's cell as it was.", "In our tests the cohesive energies of 22 transition metals missed by 0.4 eV per atom on average, and a compound carries its elements' errors in proportion.", "The states at the Fermi level are averaged over about 0.1 eV.", "The formation energy is relative to ω-Ti (lower in r²SCAN than its usual form), bcc V and antiferromagnetic δ-Mn (lower in r²SCAN than its usual form).", "r²SCAN can give a metal moments that are too large, or that the real one lacks, and can choose the wrong order."], "values": {"formation_energy_eV_per_atom": -0.16, "energy_above_hull_meV_per_atom": 23, "cohesive_energy_eV_per_atom": 4.11, "band_gap_eV": 0.0, "states_at_fermi_level_per_eV_per_atom": 0.79, "unenhanced_sommerfeld_coefficient_mJ_per_K2_per_mol_of_atoms": 1.86, "density_g_per_cm3": 6.53, "volume_Å3_per_atom": 13.28, "magnetic_order": "ferrimagnetic", "kind_of_order_is_decided_in_this_method": true, "net_moment_μB_per_formula_unit": 0.96, "dimensions_of_bonding": 3, "is_polar": false, "nearest_neighbours_Å": {"Ti–Mn": 2.58, "V–Mn": 2.58}, "neighbours": {"Ti": "8 Mn at 2.58 Å, 4 V at 2.98 Å and 2 Ti at 2.98 Å", "V": "8 Mn at 2.58 Å, 4 Ti at 2.98 Å and 2 V at 2.98 Å", "Mn": "4 Ti at 2.58 Å, 4 V at 2.58 Å and 6 Mn at 2.98 Å"}, "lowest_mixture_of_other_formulas": [{"formula": "Ti2VMn3", "space_group": "P4/mmm", "share_of_atoms": 0.5, "formation_energy_eV_per_atom": -0.166, "structure_is_from": "Alexandria"}, {"formula": "TiV2Mn3", "space_group": "P4/mmm", "share_of_atoms": 0.5, "formation_energy_eV_per_atom": -0.199, "structure_is_from": "OQMD"}], "energy_above_that_mixture_meV_per_atom": 23}, "structure": {"cell": {"a": 4.218, "c": 2.984}, "sites": [["Ti", "1a", 0, 0, 0], ["V", "1c", 0.5, 0.5, 0], ["Mn", "2e", 0, 0.5, 0.5]], "relaxed_in": "r²SCAN", "before_relaxation": {"source": "a calculated one from the Open Quantum Materials Database", "space_group": "P4/mmm", "cell": {"a": 4.112, "c": 2.907}, "sites": [["Ti", "1a", 0, 0, 0], ["V", "1c", 0.5, 0.5, 0], ["Mn", "2e", 0, 0.5, 0.5]]}}, "notes_on_the_results": {"notes": ["Another structure of this formula, one from OQMD in space group P4/mmm too but with its atoms arranged differently, lies 17 meV per atom below the crystal. That structure has a formation energy of −0.177 eV per atom and 13.3 Å³ per atom, and is listed with 4 atoms in its primitive cell. On its own mesh of k-points, that structure's gap is zero in r²SCAN."]}, "run_times": {"relaxation_and_ground_state": ["The learned potential PET-OMat, first guess at the structure, which DFT may not use (4 atoms): 10 s on 4 vCPUs (AMD EPYC).", "r²SCAN single point, 3 runs (4 atoms, spin-polarised): from 13 s (180 k-points) to 31 s (784 k-points, light settings) on 4 vCPUs, summing to 61 s.", "r²SCAN relaxation (4 atoms, 784 k-points, spin-polarised, 9 steps): 20 s on 4 vCPUs (AMD EPYC).", "r²SCAN relaxation (4 atoms, 3,872 k-points, spin-polarised, 7 steps): 34 s on 16 vCPUs (Intel Xeon).", "r²SCAN single point, 18 runs (light settings): from 6 s (4 atoms, 800 k-points, spin-polarised) to 51 s (8 atoms, 400 k-points, spin-polarised) on 4 vCPUs, summing to 4.8 min.", "r²SCAN single point (8 atoms, 8×8×8 k-mesh, spin-polarised, light settings): 8 s on 16 vCPUs (AMD EPYC).", "r²SCAN single point with band energies (4 atoms, 3,872 k-points, bands at 354 k-points, spin-polarised): 17 s on 16 vCPUs (Intel Xeon).", "Together these used 41 vCPU-minutes."]}}